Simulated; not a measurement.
{"formula": "Sr3Pt5Al6", "space_group": "Pmmn", "property": "plasma frequency and Fermi velocity", "method": {"name": "r²SCAN", "program": "The DFT code and BoltzTraP2 26.3.1", "known_error": "In our tests on 28 metals, its plasma frequencies missed the measured ones by 13% in the median and were mostly too high, most of all in the magnets Fe and FeSn, at 1.7 and 2.6 times the measured."}, "notes": ["BoltzTraP2 interpolated the bands from 1152 irreducible k-points. The sums over the Fermi surface are at 300 K, without spin–orbit coupling. The plasma frequency is Drude's, unscreened. All electrons are taken to have one mean free path λ, which isn't calculated. Correlations that make electrons heavier are left out."], "values": {"plasma_frequency_eV": 3.66, "rms_fermi_velocity_1e5_m_per_s": 4.72, "resistivity_times_mean_free_path_1e-16_ohm_m2": 19.0, "lowest_plasma_frequency_eV": 1.9, "highest_plasma_frequency_eV": 4.88, "resistivity_times_mean_free_path_along_best_axis_1e-16_ohm_m2": 11.3, "resistivity_times_mean_free_path_along_worst_axis_1e-16_ohm_m2": 56.6}, "structure": {"origin_choice": 2, "cell": {"a": 4.187, "b": 12.876, "c": 10.711}, "sites": [["Sr", "2a", 0.25, 0.25, 0.2388], ["Sr", "4e", 0.25, 0.594, 0.2516], ["Pt", "2a", 0.25, 0.25, 0.5992], ["Pt", "4e", 0.25, 0.1379, 0.9795], ["Pt", "4e", 0.25, 0.5762, 0.6442], ["Al", "2b", 0.25, 0.75, 0.0119], ["Al", "2b", 0.25, 0.75, 0.5225], ["Al", "4e", 0.25, 0.0775, 0.4904], ["Al", "4e", 0.25, 0.5522, 0.9187]], "relaxed_in": "r²SCAN", "starting_structure": "a calculated one from the Alexandria database"}, "ground_state": {"method": "r²SCAN", "program": "dft", "energy_above_hull_meV_per_atom": 57, "magnetic_order": "none"}, "notes_on_the_results": {"notes": ["The plasma frequency is 4.88 eV along a, 3.56 along b and 1.90 along c, with a root mean square of 3.66. On their own k-mesh, these sums have 0.47 states per eV and atom at the Fermi level.", "The resistivity times λ is 11.3 × 10⁻¹⁶ Ω m² along a, 19.3 along b and 56.6 along c, with a harmonic mean of 19.0."]}, "run_times": {"this_property": ["r²SCAN single point with band energies, 10 runs (28 atoms, 84 k-points): from 47 s (bands at 84 k-points) to 2.4 min (bands at 576 k-points) on 16 vCPUs, summing to 15 min.", "BoltzTraP2, band interpolation and Boltzmann transport, 5 runs (28 atoms, 16 bands): from 3 s (36 irreducible k-points) to 11 s (1,152 irreducible k-points) on 4 vCPUs (AMD EPYC), summing to 24 s.", "Together these used 3.9 vCPU-hours."]}}